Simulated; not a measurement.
{"formula": "V4C3", "space_group": "Cmmm", "property": "plasma frequency and Fermi velocity", "method": {"name": "r²SCAN", "program": "The DFT code and BoltzTraP2 26.3.1", "known_error": "In our tests on 28 metals, its plasma frequencies missed the measured ones by 13% in the median and were mostly too high, most of all in the magnets Fe and FeSn, at 1.7 and 2.6 times the measured."}, "notes": ["BoltzTraP2 interpolated the bands from 1233 irreducible k-points. The sums over the Fermi surface are at 300 K, without spin–orbit coupling. The plasma frequency is Drude's, unscreened. All electrons are taken to have one mean free path λ, which isn't calculated. Correlations that make electrons heavier are left out."], "structure": {"cell": {"a": 5.757, "b": 8.237, "c": 2.911}, "sites": [["V", "4g", 0.2581, 0, 0], ["V", "4j", 0, 0.2578, 0.5], ["C", "2c", 0.5, 0, 0.5], ["C", "4e", 0.25, 0.25, 0]], "relaxed_in": "r²SCAN", "starting_structure": "a calculated one from the Alexandria database"}, "values": {"plasma_frequency_eV": 3.9, "rms_fermi_velocity_1e5_m_per_s": 3.05, "resistivity_times_mean_free_path_1e-16_ohm_m2": 10.6, "lowest_plasma_frequency_eV": 3.09, "highest_plasma_frequency_eV": 4.71, "resistivity_times_mean_free_path_along_best_axis_1e-16_ohm_m2": 7.4, "resistivity_times_mean_free_path_along_worst_axis_1e-16_ohm_m2": 16.3}, "ground_state": {"method": "r²SCAN", "program": "dft", "energy_above_hull_meV_per_atom": 64, "magnetic_order": "none"}, "notes_on_the_results": {"notes": ["The plasma frequency is 4.71 eV along c, 3.74 along a and 3.09 along b, with a root mean square of 3.90.", "The resistivity times λ is 7.40 × 10⁻¹⁶ Ω m² along c, 11.7 along a and 16.3 along b, with a harmonic mean of 10.6."]}, "run_times": {"this_property": ["r²SCAN single point with band energies, 3 runs (7 atoms, 672 k-points): from 6 s (bands at 185 k-points) to 15 s (bands at 320 k-points) on 4 vCPUs (AMD EPYC), summing to 31 s.", "r²SCAN single point with band energies, 2 runs (7 atoms, 672 k-points): 6 s (bands at 462 k-points) and 16 s (bands at 1,233 k-points) on 16 vCPUs (AMD EPYC).", "BoltzTraP2, band interpolation and Boltzmann transport, 3 runs (7 atoms, 5 bands): from 4 s (185 irreducible k-points) to 8 s (1,233 irreducible k-points) on 4 vCPUs (Intel Xeon), summing to 16 s.", "Together these used 9.0 vCPU-minutes."]}}